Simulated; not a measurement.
{"formula": "Ba2MnAlS5", "space_group": "Cmc2_1", "property": "a calculation that gave no result", "of": {"calculation": "magnetocrystalline anisotropy", "settings": {"functional": "r2SCAN", "self-consistent": false}}, "method": {"name": "magnetocrystalline anisotropy, for the crystal as relaxed in r²SCAN+rVV10", "program": "dft"}, "notes": ["The remaining notes are on the crystal's structure and ground state.", "r²SCAN+rVV10 can choose the wrong magnetic order, or give one to a crystal that really has none."], "caution": "The crystal's structure or ground state is in some doubt; see the notes after the results.", "structure": {"cell": {"a": 3.962, "b": 17.567, "c": 12.552}, "sites": [["Ba", "4a", 0, 0.119, 0], ["Ba", "4a", 0, 0.137, 0.3768], ["Mn", "4a", 0, 0.2094, 0.6622], ["Al", "4a", 0, 0.4297, 0.2504], ["S", "4a", 0, 0.0652, 0.6504], ["S", "4a", 0, 0.291, 0.0434], ["S", "4a", 0, 0.3105, 0.3117], ["S", "4a", 0, 0.3391, 0.6835], ["S", "4a", 0, 0.5015, 0.3937]], "relaxed_in": "r²SCAN+rVV10", "starting_structure": "a calculated one from the Alexandria database"}, "ground_state": {"method": "r²SCAN+rVV10", "program": "dft", "energy_above_hull_meV_per_atom": 82, "magnetic_order": "antiferromagnetic"}, "notes_on_the_results": {"notes": ["The anisotropy is not settled, since the spins' response to spin–orbit coupling comes out unstable in second variation. Self-consistent runs, which don't need that response, weren't made. An unstable response may be the method's fault, or the calculated collinear order may be no minimum.", "The remaining notes are on the crystal's structure and ground state.", "Calculated moments can open a gap as narrow as this crystal's in one that is really a metal, as r²SCAN's do in TaSe₂, though a real gap may also be wider."]}, "run_times": {"this_calculation": ["r²SCAN single point with force-theorem magnetic anisotropy, stopped by an error, 3 runs (18 atoms, 60 k-points, spin-polarised): 1.8 to 2.8 min each on 16 vCPUs (AMD EPYC), summing to 6.7 min.", "r²SCAN single point (18 atoms, 60 k-points, spin-polarised): 41 s on 16 vCPUs (AMD EPYC).", "pymatgen, Ewald sums of magnetic dipoles: 1 s on 4 vCPUs (AMD EPYC).", "Together these used 2.0 vCPU-hours."]}}